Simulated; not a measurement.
{"formula": "KYCuSe3", "space_group": "P2_1/m", "property": "orbital make-up of the electronic states", "method": {"name": "r²SCAN+rVV10, with Löwdin's projections of the states", "program": "our DFT code", "known_error": "In our tests on 61 crystals, our DFT code and VASP agreed within 0.05 eV on a centre and 1 point on a share nine times in ten, but another choice of orbitals often changes a share by 10 to 60% of itself, and typically moves a centre by 0.1 eV, or by 0.3 for an early metal's d and 0.7 for a metal's p."}, "notes": ["Our DFT code projects the states on free atoms' orbitals, made orthogonal by Löwdin's method, and our own script averages over energy, so counts and shares are approximate.", "A shell's centre is the mean energy of the middle 80% of its filled states, over all its element's atoms, and its marks are the means around their 10% and 90% points. Its count includes its share of the bonds, so a formally empty shell has one too.", "Energies are from the Fermi level, and states are counted down to −12 eV, or −17 for K 3p, Y 4d and Se 4p. A shell may have gaps between its marks, so its centre is a mean and needn't be a level. Weight in a distant band can pull a mark far out, and the centre too.", "Densities of states are of both spins, and are converged to about 5%, except beside narrow peaks and in dips. Those at the Fermi level are averaged over about 0.1 eV, so beside a steep edge they take in its tail.", "The empty d shell of K isn't projected on, though those of Ca, Sr and Ba are. So the other atoms' figures take in part of that weight, and can read up to about a fifth higher than they would beside one of those three.", "The rest of the states lies in shells that aren't named, such as most elements' outer s, or in no orbital, as between the atoms. Most metals' empty p shells aren't projected on, so their neighbours' counts and shares take in part of that weight.", "The d shell of Y is wide enough to take in part of the neighbours' states, so its weight in the filled states and at the Fermi level can be too high.", "These states are calculated without spin–orbit coupling, which would split Se 4p."], "values": {"filled_shells": {"K 3p": {"electrons_per_atom": 6.0, "centre_eV": -13.22, "lower_mark_eV": -13.4, "upper_mark_eV": -12.9}, "Y 4d": {"electrons_per_atom": 1.8, "centre_eV": null, "lower_mark_eV": null, "upper_mark_eV": -0.9}, "Cu 3d": {"electrons_per_atom": 9.6, "centre_eV": -2.45, "lower_mark_eV": -3.6, "upper_mark_eV": -0.8}, "Se 4p": {"electrons_per_atom": 4.8, "centre_eV": -1.98, "lower_mark_eV": -3.9, "upper_mark_eV": -0.5}}, "states_at_the_fermi_level_per_eV_per_atom": 0.57, "mean_states_per_eV_per_atom_in_ranges_from_the_fermi_level": {"−1.5 to 0 eV": 0.95, "−0.3 to 0 eV": 0.67, "0 to 0.3 eV": 0.42, "0 to 1.5 eV": 0.11}, "shares_at_the_fermi_level_percent": {"Se 4p": 69, "Cu 3d": 25, "Y 4d": 4, "the rest": 3}, "states_at_the_fermi_level_per_eV_per_atom_of_its_element": {"Y 4d": 0.12, "Cu 3d": 0.85, "Se 4p": 0.79}}, "structure": {"cell": {"a": 8.926, "b": 4.038, "c": 9.383, "beta": 107.28}, "sites": [["K", "2e", 0.2027, 0.25, 0.239], ["Y", "2e", 0.6751, 0.25, 0.1436], ["Cu", "2e", 0.083, 0.25, 0.6004], ["Se", "2e", 0.1044, 0.25, 0.8625], ["Se", "2e", 0.5394, 0.25, 0.8292], ["Se", "2e", 0.8054, 0.25, 0.4692]], "relaxed_in": "r²SCAN+rVV10", "starting_structure": "a calculated one from the Alexandria database"}, "ground_state": {"method": "r²SCAN+rVV10", "program": "our DFT code", "energy_above_hull_meV_per_atom": 69, "magnetic_order": "none"}, "notes_on_the_results": {"notes": ["Part of Y 4d lies far down, among the s bands, which pull its lower mark down to −10.8 eV, and can pull its centre too, which comes out at −2.80 eV, so neither is given as a value.", "Within 1.5 eV of the Fermi level the density of states, per eV and atom and averaged over about 0.1 eV, is highest (1.37) at −1.35 eV. Within 1.5 eV of the Fermi level it is lowest (0.000) at +1.45 eV."]}, "run_times": {"this_property": ["Our DFT code, r²SCAN+rVV10 single point with density of states (12 atoms, 144 k-points, 1,024-point k-mesh for the density of states): 69 s on 16 vCPUs (Intel Xeon)."]}}